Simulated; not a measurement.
{"formula": "SrZrO3", "space_group": "Pnma", "property": "relaxed structure and ground state", "method": {"name": "SCAN", "program": "VASP 6.6.1", "in_general": "The crystal is relaxed with density functional theory in VASP, a plane-wave PAW code, using SCAN, a meta-GGA functional, with spin. DFT starts from a learned potential's guess (PET-MAD or PET-OMat) where that lies near the starting structure, and from the starting structure too where the guess goes far. A few collinear magnetic orders are tried wherever a moment survives, and the relaxation keeps the starting symmetry unless such an order lowers it. All this is at 0 K, for perfectly ordered crystals, without zero-point energy, spin–orbit coupling, a Hubbard U or long-range dispersion forces. VASP gives the energies, forces and stresses, and our own optimiser moves the atoms and the cell, with the stress corrected for the finite cutoff."}, "structure": {"cell": {"a": 5.834, "b": 8.191, "c": 5.784}, "sites": [["Sr", "4c", 0.0324, 0.25, 0.4929], ["Zr", "4a", 0, 0, 0], ["O", "4c", 0.4802, 0.25, 0.5756], ["O", "8d", 0.2144, 0.5396, 0.7142]], "relaxed_in": "SCAN", "starting_structure": "a measured one from the Crystallography Open Database", "before_relaxation": {"space_group": "Pnma", "cell": {"a": 5.811, "b": 8.196, "c": 5.791}, "sites": [["Sr", "4c", 0.0242, 0.25, 0.496], ["Zr", "4a", 0, 0, 0], ["O", "4c", 0.488, 0.25, 0.589], ["O", "8d", 0.208, 0.525, 0.7197]]}}, "values": {"volume_Å3_per_atom": 13.82, "density_g_per_cm3": 5.45, "formation_energy_eV_per_atom": -3.617, "band_gap_eV": 4.28, "least_direct_gap_eV": 4.29, "magnetic_order": "none"}, "measured": ["Measured at an unlisted temperature: a = 5.811 Å, b = 8.196 Å and c = 5.791 Å (Cavalcante et al., Solid State Sciences 9, 1020, 2007; COD 1528398). The relaxed volume is 0.2% larger. In the measured cell, the relaxed fractional coordinates put every atom within 0.13 Å of its measured place."], "notes_on_the_results": {"notes": ["Relaxed SrZrO₃: space group Pnma, 20 atoms in the primitive cell, 13.82 Å³ per atom, 5.45 g/cm³", "Neighbours: Sr has 10 O (8 at 2.51 to 2.90 and 2 at 3.26 to 3.30 Å) [2 more O at 3.46 Å]. Zr has 6 O at 2.10 Å [ZrO₆ octahedron]. O1 has 2 Zr at 2.10 Å (155° apart) and 4 Sr (2 at 2.51 to 2.66 and 2 at 3.26 to 3.30 Å). O2 has 2 Zr at 2.10 Å (156° apart) and 3 Sr (1 at 2.55, 1 at 2.78 and 1 at 2.90 Å). The shortest Sr–Zr distance is 3.41 Å.", "Formation energy: −3.617 eV per atom, from fcc Sr (space group Fm-3m, ferromagnetic in SCAN, unlike the real metal), ω-Zr (space group P6/mmm; SCAN puts this form 15 meV per atom lower than hcp Zr) and O₂ molecules.", "Magnetism: no moments survive from a start with parallel spins.", "Band gap (SCAN): 4.28 eV, indirect, from a point near k = (0.01, 0.04, 0.11) to Γ. At their nearest, the two edges' k-points lie 0.12 Å⁻¹ apart. The least direct gap is 4.29 eV, at Γ. Here k is in the reciprocal axes of the conventional cell."]}, "run_times": {"this_calculation": ["VASP, SCAN single point, 2 runs (20 atoms): 53 min (72 k-points) and 76 min (24 k-points, spin-polarised, light settings) on 4 vCPUs (AMD EPYC).", "The learned potential PET-OMat, finite-difference Hessian to precondition DFT's relaxation (20 atoms): 14 s on 4 vCPUs (Intel Xeon).", "VASP, SCAN relaxation (20 atoms, 24 k-points, 5 steps): 11 min on 16 vCPUs (Intel Xeon).", "VASP, SCAN single point with band energies (20 atoms, 36 k-points, bands at 129 k-points): 27 min on 16 vCPUs (Intel Xeon).", "Together these used 19 vCPU-hours."]}}